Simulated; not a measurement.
{"formula": "Ti3Rh2IrGa3", "space_group": "P-62m", "property": "plasma frequency and Fermi velocity", "method": {"name": "r²SCAN", "program": "The DFT code and BoltzTraP2 26.3.1", "known_error": "In our tests on 28 metals, its plasma frequencies missed the measured ones by 13% in the median and were mostly too high, most of all in the magnets Fe and FeSn, at 1.7 and 2.6 times the measured."}, "notes": ["BoltzTraP2 interpolated the bands from 2015 irreducible k-points. The sums over the Fermi surface are at 300 K, without spin–orbit coupling. The plasma frequency is Drude's, unscreened. All electrons are taken to have one mean free path λ, which isn't calculated. Correlations that make electrons heavier are left out."], "structure": {"cell": {"a": 7.209, "c": 2.978}, "sites": [["Ti", "3f", 0.3777, 0, 0], ["Rh", "2d", "1/3", "2/3", 0.5], ["Ir", "1a", 0, 0, 0], ["Ga", "3g", 0.7084, 0, 0.5]], "relaxed_in": "r²SCAN", "starting_structure": "a calculated one from the Open Quantum Materials Database"}, "values": {"plasma_frequency_eV": 1.68, "rms_fermi_velocity_1e5_m_per_s": 2.52, "resistivity_times_mean_free_path_1e-16_ohm_m2": 50.8, "lowest_plasma_frequency_eV": 1.6, "highest_plasma_frequency_eV": 1.72, "resistivity_times_mean_free_path_along_best_axis_1e-16_ohm_m2": 49.8, "resistivity_times_mean_free_path_along_worst_axis_1e-16_ohm_m2": 51.3}, "ground_state": {"method": "r²SCAN", "program": "dft", "energy_above_hull_meV_per_atom": 44, "magnetic_order": "none"}, "notes_on_the_results": {"notes": ["The plasma frequency is 1.72 eV in the ab plane and 1.60 along c, with a root mean square of 1.68. On their own k-mesh, these sums have 0.25 states per eV and atom at the Fermi level.", "The resistivity times λ is 51.3 × 10⁻¹⁶ Ω m² in the ab plane and 49.8 along c, with a harmonic mean of 50.8."]}, "run_times": {"this_property": ["r²SCAN single point with band energies, 2 runs (9 atoms, 468 k-points): 42 s (bands at 72 k-points) and 58 s (bands at 144 k-points) on 4 vCPUs (Intel Xeon).", "r²SCAN single point with band energies, 8 runs (9 atoms, 468 k-points): from 21 s (bands at 320 k-points) to 77 s (bands at 1,007 k-points) on 16 vCPUs, summing to 5.3 min.", "BoltzTraP2, band interpolation and Boltzmann transport, 5 runs (9 atoms): from 3 s (6 bands, 72 irreducible k-points) to 35 s (6 bands, 2,015 irreducible k-points) on 4 vCPUs (Intel Xeon), summing to 55 s.", "Together these used 95 vCPU-minutes."]}}